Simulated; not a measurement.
{"formula": "ZrPd8Bi2", "space_group": "P-1", "property": "plasma frequency and Fermi velocity", "method": {"name": "r²SCAN", "program": "The DFT code and BoltzTraP2 26.3.1", "known_error": "In our tests on 28 metals, its plasma frequencies missed the measured ones by 13% in the median and were mostly too high, most of all in the magnets Fe and FeSn, at 1.7 and 2.6 times the measured."}, "notes": ["BoltzTraP2 interpolated the bands from 1597 irreducible k-points. The sums over the Fermi surface are at 300 K, without spin–orbit coupling. The plasma frequency is Drude's, unscreened. All electrons are taken to have one mean free path λ, which isn't calculated. Correlations that make electrons heavier are left out."], "structure": {"cell": {"a": 4.974, "b": 5.012, "c": 7.703, "alpha": 96.05, "beta": 92.17, "gamma": 98.46}, "sites": [["Zr", "1a", 0, 0, 0], ["Pd", "2i", 0.0776, 0.5425, 0.1767], ["Pd", "2i", 0.1658, 0.0957, 0.3507], ["Pd", "2i", 0.2647, 0.637, 0.5445], ["Pd", "2i", 0.4614, 0.735, 0.9116], ["Bi", "2i", 0.3905, 0.2012, 0.717]], "relaxed_in": "r²SCAN", "starting_structure": "a calculated one from the Alexandria database"}, "values": {"plasma_frequency_eV": 3.5, "rms_fermi_velocity_1e5_m_per_s": 4.15, "resistivity_times_mean_free_path_1e-16_ohm_m2": 18.4, "lowest_plasma_frequency_eV": 3.17, "highest_plasma_frequency_eV": 3.9, "resistivity_times_mean_free_path_along_best_axis_1e-16_ohm_m2": 15.5, "resistivity_times_mean_free_path_along_worst_axis_1e-16_ohm_m2": 20.6}, "ground_state": {"method": "r²SCAN", "program": "dft", "energy_above_hull_meV_per_atom": 77, "magnetic_order": "none"}, "notes_on_the_results": {"notes": ["The plasma frequency is 3.90 eV at 24° from [1−10], 3.38 at 10° from [110] and 3.17 at 20° from [10−1], with a root mean square of 3.50. On their own k-mesh, these sums have 0.46 states per eV and atom at the Fermi level.", "The resistivity times λ is 15.5 × 10⁻¹⁶ Ω m² at 19° from [1−10], 20.1 at 9° from [110] and 20.6 at 17° from the normal to the ab plane, with a harmonic mean of 18.4."]}, "run_times": {"this_property": ["r²SCAN single point with band energies, 6 runs (11 atoms, 240 k-points): from 14 s (bands at 211 k-points) to 2.0 min (bands at 798 k-points) on 16 vCPUs, summing to 5.2 min.", "BoltzTraP2, band interpolation and Boltzmann transport, 3 runs (11 atoms, 6 bands): from 3 s (211 irreducible k-points) to 10 s (1,597 irreducible k-points) on 4 vCPUs (AMD EPYC), summing to 16 s.", "Together these used 85 vCPU-minutes."]}}